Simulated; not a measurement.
{"step": "CH3N(CH3)CH2CHN(CH3)CH3* → CH3N(CH3)CH2CH* + N(CH3)2*", "face": "NiAl(100)", "about": "Part of a network of reactions for the thermal atomic layer deposition of NiAl on itself. The slab was cut from the crystal at rev-vdW-DF2's lattice (a = 2.881 Å), and is 8.6 Å thick, with its lowest 57% of atoms held and Al outermost. In rev-vdW-DF2 its surface energy is 26% above that of the lowest face that was tried, (110), at chemical potentials midway between those of the film's equilibria with its two neighbouring solids. In rev-vdW-DF2's tests of this slab with Cl, CO and an adatom, a finer k-mesh than the energies' moved an energy of adsorption by up to 0.02 eV (1.4%), a wider cell (where the site was the same) by 0.007 eV (0.4%), and more held layers by 0.03 eV (1.9%), where the percentages are of those energies' mean size.", "method": "Plane-wave PAW DFT in our DFT code. rev-vdW-DF2 made the structures and vibrations, from starts that learned potentials proposed, and r²SCAN+rVV10, optB88-vdW and RPBE are single points on those structures. optB88-vdW is close kin to rev-vdW-DF2, so their agreement shows little, and RPBE has no dispersion, so it binds large fragments too weakly. A star marks what is adsorbed. Each fragment is alone in its cell on a clean face, where a film that grows is crowded and rough. Energies are electronic, with no zero-point energy unless they say so. The slab is Al48Ni36, with its lowest 48 atoms held, in a cell of 1.00 nm² by 25 Å, with a dipole correction. Its k-mesh is 2×2 shifted for structures and 3×3 shifted for energies, which are extrapolated from a Gaussian smearing of 0.2 eV. Each energy had a search for lower electronic states. rev-vdW-DF2's also tested for a magnet, and the other methods have spin only where it found one. Wavenumbers are with the slab held still, so by the reduced mass the stretch of a bond to one of its atoms is too low, by up to about half where that atom is much the lighter. Reactants and products are each at their lowest found, and apart, from runs that aren't among those timed here. Atoms count as bonded within 1.22 times the sum of their covalent radii plus 0.1 Å, and hollows of different stacking aren't told apart.", "search": "The learned potential PET-MAD began 18 scans and 40 guesses with the bonds half made, and refined the lowest, which it also tried at 24 other places. Another learned potential climbed from 32 copies of the lowest tops. DFT tried 2 of the lowest paths, and a lower one may exist. Moves between sites and conformers are taken to be faster than the step. One calculator jumped between all these structures, which is the likely cause of any warning on its trajectory's energy.", "known_errors": ["Against 15 barriers of small molecules on Ru, Rh, Ir and NiAl, derived from measurements (three are those of functionals that match molecular beams, one of them RPBE), the mean absolute error was 0.41 eV (46% of the mean size) in rev-vdW-DF2, 0.50 (55%) in r²SCAN+rVV10, 0.35 (39%) in optB88-vdW and 0.16 (18%) in RPBE. On average rev-vdW-DF2 put the 7 from the gas 0.56 eV (77%) too low, the 5 splittings on the surface 0.29 eV (31%) too low and the 3 recombinations 0.28 eV (22%) too high. In rev-vdW-DF2, 29 differences between them of over 0.2 eV (0.87 on average) were 58% off, and 86% had the right sign. So rev-vdW-DF2 missed our pass mark (0.2 eV and 25%, with differences under 50% off and 85% right in sign). RPBE met it. Trends between faces are barely tested. No measured case had a halogen, a precursor or a large ligand, or was on Mo or a silicide.", "A random 162 steps were searched again on PET-MAD alone, about three times as hard and from another seed. In rev-vdW-DF2 its top was over 0.1 eV lower (about 14% of a typical barrier) in 24, and that much higher in 11. Only 10 of the lower ones were converged saddles that lead to the products, and those were at most 0.5 eV lower.", "As a test of the program alone, VASP made r²SCAN+rVV10 single points on the same structures for 1099 steps of smaller fragments without spin. Its barriers differed from our DFT code's by a mean 0.004 eV (0.6% of their mean size), and by at most 0.03."], "outcome": "The top is a saddle that was converged on DFT's forces, with a negative curvature along its mode. DFT relaxations from its two sides gave the structures before and after it. Those could stop at 0.05 eV/Å, so either may be a shelf and no true minimum.", "top_above_the_reactants_eV": {"rev-vdW-DF2": 0.8, "r²SCAN+rVV10": 0.89, "optB88-vdW": 0.72, "RPBE": 0.76, "range": "0.17 eV, 21% of their mean size (0.17 eV without RPBE)"}, "reaction_energy_eV": {"rev-vdW-DF2": -1.37, "r²SCAN+rVV10": -1.44, "optB88-vdW": -1.45, "RPBE": -1.55, "range": "0.18 eV, 12% of their mean size (0.08 eV without RPBE)", "signs": "agree"}, "rates": {"about": "By transition-state theory, at kT/h over the highest in free energy of the top and the two sides, with no tunnelling, diffusion or count of equivalent paths. Where two fragments meet, a constant is per site, and is to be multiplied by both coverages. The adsorbate's atoms vibrate harmonically on a rigid slab, with imaginary modes and those under 50 cm⁻¹ raised to that, which understates the entropy of what is loosely bound.", "°C": [200, 300, 400], "forward": {"rev-vdW-DF2_zero_point_change_to_the_top_eV": -0.15, "rev-vdW-DF2_prefactor_over_the_top_at_300_°C_per_s": "3.5e+13", "log10_rate_constant_per_s": {"rev-vdW-DF2": [6.4, 7.8, 8.7], "r²SCAN+rVV10": [5.5, 7.0, 8.0], "optB88-vdW": [7.3, 8.5, 9.3], "RPBE": [6.9, 8.1, 9.0], "range": [1.8, 1.5, 1.3], "range_without_RPBE": [1.8, 1.5, 1.3]}}, "backward": {"rev-vdW-DF2_zero_point_change_to_the_top_eV": -0.02, "rev-vdW-DF2_prefactor_over_the_top_at_300_°C_per_s": "6.1e+12", "log10_rate_constant_per_s": {"rev-vdW-DF2": [-10.2, -6.1, -3.3], "r²SCAN+rVV10": [-11.9, -7.6, -4.5], "optB88-vdW": [-10.2, -6.1, -3.3], "RPBE": [-11.6, -7.3, -4.3], "range": [1.7, 1.5, 1.2], "range_without_RPBE": [1.7, 1.5, 1.2]}}}, "in_rev-vdW-DF2": {"apart": {"CH3N(CH3)CH2CHN(CH3)CH3*": "N to 1 Al (×2); C to 1 Al", "N(CH3)2*": "N to 2 Al", "CH3N(CH3)CH2CH*": "C to 2 Al; N to 1 Al"}, "along_the_path": {"before": {"eV_against_the_top_on_the_structures_mesh": -0.81, "parting_N5–C10_Å": 1.55, "bonded": "N to 1 Al (×2); C to 1 Al"}, "top": {"eV_against_the_top_on_the_structures_mesh": 0.0, "parting_N5–C10_Å": 2.26, "bonded": "N to 1 Al (×2); C to 1 Al"}, "after": {"eV_against_the_top_on_the_structures_mesh": -1.81, "parting_N5–C10_Å": 3.35, "bonded": "N to 2 Al; C to 2 Al; N to 1 Al"}}, "at_the_top": {"bonds_to_the_slab_Å": {"N5–Al(s)": [1.94], "C10–Al(s)": [2.0], "N15–Al(s)": [2.14]}, "own_bonds_Å": {"C1–N5": 1.46, "N5–C6": 1.46, "C10–C12": 1.49, "C12–N15": 1.51, "N15–C16": 1.48, "N15–C20": 1.49}, "bader_charge_e": -1.5, "bader_charges_e": {"C1": 0.31, "N5": -1.19, "C6": 0.3, "C10": -0.64, "C12": 0.26, "N15": -1.11, "C16": 0.27, "C20": 0.27}, "work_function_eV": {"clean": 4.22, "with_it": 2.97}, "largest_move_of_a_slab_atom_Å": 0.18, "wavenumbers_cm-1": "288i 83 95 100 144 178 188 196 223 235 237 264 285 290 310 342 352 425 445 487 496 543 758 824 881 908 922 991 1019 1050 1058 1077 1103 1116 1119 1133 1192 1198 1201 1292 1335 1367 1371 1376 1394 1403 1414 1416 1420 1423 1432 1435 1438 1443 2733 2843 2856 2888 2896 2898 2904 2907 2939 2969 2976 2984 3002 3004 3013", "structure_Å": "C1 0.00 0.00 2.72; H2 -0.09 0.97 2.20; H3 -0.99 -0.49 2.70; H4 0.26 0.20 3.77; N5 1.01 -0.84 2.09; C6 1.22 -2.01 2.95; H7 0.26 -2.53 3.13; H8 1.90 -2.73 2.49; H9 1.62 -1.71 3.94; C10 2.72 0.64 2.04; H11 2.21 1.23 2.81; C12 3.70 -0.33 2.62; H13 3.48 -1.36 2.24; H14 3.67 -0.38 3.73; N15 5.14 -0.15 2.22; C16 5.64 1.13 2.80; H17 6.69 1.27 2.51; H18 5.04 1.96 2.42; H19 5.56 1.09 3.90; C20 5.91 -1.25 2.85; H21 6.98 -1.14 2.58; H22 5.80 -1.21 3.94; H23 5.55 -2.22 2.47; Al(s) 1.13 -1.05 0.16; Al(s) 2.75 1.31 0.16; Al(s) 5.16 -0.29 0.09"}}, "run_times": ["a search for a fragment's poses with the learned potential PET-MAD (107 atoms): 914 s on 16 vCPUs (Intel Xeon).", "a search for a step's saddles with the learned potential PET-MAD (107 atoms): 1,657 s on 16 vCPUs (AMD EPYC).", "rev-vdW-DF2 search for a saddle and its ends in our DFT code, with the learned potential PET-MAD choosing the steps (107 atoms): 760 s on 16 vCPUs (AMD EPYC).", "rev-vdW-DF2 relaxation of a slab in our DFT code (84 atoms): 53 s on 16 vCPUs (Intel Xeon).", "rev-vdW-DF2 single point on a slab in our DFT code, with a search for lower electronic states, 3 runs (84 to 107 atoms): 25 to 516 s each on 16 vCPUs (AMD EPYC, Intel Xeon).", "r²SCAN+rVV10 single point on a slab in our DFT code, with a search for lower electronic states, 2 runs (84 to 107 atoms): 145 to 214 s each on 16 vCPUs (AMD EPYC, Intel Xeon).", "optB88-vdW single point on a slab in our DFT code, with a search for lower electronic states, 2 runs (84 to 107 atoms): 37 to 64 s each on 16 vCPUs (AMD EPYC, Intel Xeon).", "RPBE single point on a slab in our DFT code, with a search for lower electronic states, 2 runs (84 to 107 atoms): 32 to 58 s each on 16 vCPUs (AMD EPYC, Intel Xeon).", "searches for saddles and their ends with a learned potential, and not DFT (107 atoms): 16 s on one shared H100.", "rev-vdW-DF2 force constants of an adsorbate by finite differences in our DFT code, 4 runs (107 atoms): 430 to 642 s each on 16 vCPUs (AMD EPYC, Intel Xeon)."]}